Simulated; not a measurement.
{"formula": "Mg30NiFeO32", "space_group": "P4/mmm", "property": "lattice thermal conductivity", "of": {"temperature_K": 600}, "method": {"name": "the phonons' Boltzmann equation with three-phonon, four-phonon and isotope scattering but none by spins, and wave-like tunnelling between branches, on forces from r²SCAN+U", "program": "The DFT code, phono3py 4.13 and FourPhonon 1.3, with our own scripts for the force constants", "known_error": "In our test of r²SCAN near 300 K on 44 crystals that are bonded in three dimensions, it lay typically 13% above single crystals' measured values and 50% above polycrystals', and one in ten was off by a factor of 2. None of those was a metal or a magnet, or held hydrogen."}, "notes": ["The conductivity is a mean over directions, for the perfect lattice as it is at 0 K, whether or not that survives to this temperature.", "The force constants were fitted to the forces in 22 randomly displaced supercells, with Born charges found by perturbation theory with PBEsol+U, on the crystal as relaxed in that, with a U of 3.5 eV on Fe and 6.2 eV on Ni.", "The forces are those of the ferrimagnetic state that was calculated, at 0 K. Heat that the spins carry is left out, and so is their scattering of phonons. That scattering would lower the lattice's part, above all where the spins are disordered. In our test at 300 K, MnF₂, MnO and MnTe, and NiO and Fe₂O₃ with a U, came out at 0.7 to 1.4 times their measured conductivities, but Cr₂O₃ at 3.4 times.", "The strongest bonds set the cubic forces' share, which says little of a loosely held atom.", "The carriers' medians are weighted by the heat that each mode carries, and that of the free path needn't be the product of the other two. These medians follow whichever modes still carry the heat, so more scattering can raise them.", "Branches are counted from the lowest at each wavevector.", "The phonons' mesh has 125 wavevectors, and a listed mode's share of the heat is that of all its equivalent wavevectors together. The modes nearest Γ also stand for the longer waves that the mesh misses, so their shares, and those of the lowest frequencies, depend on the mesh.", "Tunnelling between branches is in the conductivity, and is left out of the shares of the heat and of the medians.", "This cell is nearly made up of copies of a smaller one, whose branches it folds together, so tunnelling's share isn't settled. In our test, on structures that a learned potential relaxed and with its forces, practically pure MgO, Si and AlN in cells of 16 to 64 atoms got 11 to 25% less conductivity than in their own cells, and up to 22% of it counted as tunnelling, against under 1%.", "The crystal is taken as perfectly ordered, and any mixing of its elements on one kind of site, as in a solid solution, would usually lower the conductivity, and greatly if their masses differ widely.", "An element's sites are numbered in the order in which the structure lists them.", "The heat capacity and the diffusivity too are the vibrations' alone.", "Wavevectors q are in the reciprocal axes of the conventional cell.", "The remaining notes are on the crystal's structure and ground state.", "In our tests on oxides, the gap in r²SCAN with a U missed measured ones by 0.5 eV on average, and was about as often too wide as too narrow.", "r²SCAN+U can choose the wrong magnetic order, or give one to a crystal that really has none."], "caution": "Some of these results are doubtful; see the notes after them.", "structure": {"cell": {"a": 8.425, "c": 8.401}, "sites": [["Mg", "1a", 0, 0, 0], ["Mg", "1c", 0.5, 0.5, 0], ["Mg", "2e", 0, 0.5, 0.5], ["Mg", "2f", 0, 0.5, 0], ["Mg", "4j", 0.2499, 0.2499, 0], ["Mg", "4k", 0.2497, 0.2497, 0.5], ["Mg", "8s", 0.2493, 0, 0.2508], ["Mg", "8t", 0.2485, 0.5, 0.2502], ["Ni", "1b", 0, 0, 0.5], ["Fe", "1d", 0.5, 0.5, 0.5], ["O", "2g", 0, 0, 0.2484], ["O", "2h", 0.5, 0.5, 0.2498], ["O", "4i", 0, 0.5, 0.2491], ["O", "4l", 0.2498, 0, 0], ["O", "4m", 0.2504, 0, 0.5], ["O", "4n", 0.2504, 0.5, 0], ["O", "4o", 0.2432, 0.5, 0.5], ["O", "8r", 0.2501, 0.2501, 0.2502]], "relaxed_in": "r²SCAN+U (U = 2.4 eV on Ni and 2.5 eV on Fe)", "starting_structure": "a calculated one from the Materials Project"}, "values": {"conductivity_W_per_m_K": 15, "conductivity_by_axis_W_per_m_K": {"a": 14, "b": 14, "c": 16}, "isotopically_pure_conductivity_W_per_m_K": 15, "conductivity_in_100_nm_grains_W_per_m_K": 8.9, "conductivity_by_axis_within_one_100_nm_grain_W_per_m_K": {"a": 8.8, "b": 8.8, "c": 9.2}, "frequency_below_which_heat_is_carried_in_100_nm_grains_cm-1": {"50%": 147, "90%": 412}, "percent_of_heat_by_the_lowest_three_branches_in_100_nm_grains": 47, "lattice_thermal_diffusivity_mm2_per_s": 3.6, "isochoric_heat_capacity_MJ_per_m3_K": 4.11, "heat_carriers": {"median_free_path_nm": 80, "median_speed_km_per_s": 5.9, "median_lifetime_ps": 13, "percent_of_heat_capacity_that_carries_half_the_heat": 0.2}, "frequency_below_which_heat_is_carried_cm-1": {"50%": 91, "90%": 342}, "percent_of_heat_by_frequency_cm-1": {"0 to 50": 31, "50 to 100": 23, "100 to 150": 21, "150 to 200": 6, "200 to 250": 3, "250 to 300": 3, "300 to 350": 5, "350 to 400": 3, "400 to 450": 2, "over 450": 4}, "percent_of_heat_by_branch": {"1": 20, "2": 42, "3": 9, "4": 4, "5": 2, "6": 2, "7 to 192": 21}, "modes_that_carry_the_most_heat": [{"branch": 2, "at": "q = (1/5, 0, 0)", "equivalent_wavevectors": 4, "frequency_cm-1": 49, "speed_km_per_s": 6.2, "lifetime_ps": 77, "percent_of_heat": 10.1}, {"branch": 2, "at": "q = (1/5, 0, 1/5)", "equivalent_wavevectors": 8, "frequency_cm-1": 70, "speed_km_per_s": 6.2, "lifetime_ps": 42, "percent_of_heat": 9.5}, {"branch": 1, "at": "q = (1/5, 0, 0)", "equivalent_wavevectors": 4, "frequency_cm-1": 48, "speed_km_per_s": 6.0, "lifetime_ps": 75, "percent_of_heat": 9.3}, {"branch": 2, "at": "q = (0, 0, 1/5)", "equivalent_wavevectors": 2, "frequency_cm-1": 50, "speed_km_per_s": 6.2, "lifetime_ps": 84, "percent_of_heat": 5.6}, {"branch": 1, "at": "q = (0, 0, 1/5)", "equivalent_wavevectors": 2, "frequency_cm-1": 50, "speed_km_per_s": 6.2, "lifetime_ps": 84, "percent_of_heat": 5.6}, {"branch": 2, "at": "q = (1/5, 1/5, 0)", "equivalent_wavevectors": 4, "frequency_cm-1": 70, "speed_km_per_s": 6.2, "lifetime_ps": 41, "percent_of_heat": 4.7}, {"branch": 3, "at": "q = (1/5, 0, 1/5)", "equivalent_wavevectors": 8, "frequency_cm-1": 107, "speed_km_per_s": 9.2, "lifetime_ps": 4.8, "percent_of_heat": 2.4}, {"branch": 2, "at": "q = (1/5, 0, 2/5)", "equivalent_wavevectors": 8, "frequency_cm-1": 109, "speed_km_per_s": 5.9, "lifetime_ps": 14, "percent_of_heat": 2.2}], "heat_capacity_weighted_anharmonic_linewidth_percent_of_frequency": 2.2, "cubic_forces_at_classical_thermal_displacements_percent_of_harmonic": 18, "four_phonon_percent_of_heat_carrying_phonons_scattering": 7, "tunnelling_percent_of_conductivity": null}, "ground_state": {"method": "r²SCAN+U", "program": "dft", "energy_above_hull_meV_per_atom": 5, "magnetic_order": "ferrimagnetic", "kind_of_order_is_decided_in_this_method": false}, "notes_on_the_results": {"notes": ["Those differ slightly, which adds to the error of any difference between the runs, and can by itself fail a check.", "The conductivity would be 8% higher without four-phonon scattering, and unchanged in the relaxation-time approximation.", "Our own correction for the longest sound waves, which phono3py's mesh samples poorly, gives 17% of the conductivity.", "The grains' walls are taken to scatter every phonon. The conductivity in grains includes 2.9 W/(m K) of tunnelling, which was calculated again with the walls' scattering added to the modes' widths. The values by axis within one grain include tunnelling.", "Tunnelling isn't calculated again for the mean values without four-phonon scattering and with one isotope of each element, but is held at 2.9 W/(m K).", "By the fitted force constants, the lowest optical mode at Γ is 183 cm⁻¹, moving the atoms mostly along c, with 38% of its kinetic energy on Fe, 30% on Ni, 18% on Mg and 13% on O; and the lowest mode of the waves that double the cell, at X, is 116 cm⁻¹, moving the atoms mostly perpendicular to c, with 53% of its kinetic energy on Mg (21% on Mg7), 34% on O and 13% on Ni. A mode can be low because its atoms are heavy, so these shares needn't show which atom is held most loosely.", "A separate calculation of its harmonic spectrum, by frozen waves, found no imaginary mode at its own wavevectors.", "The remaining notes are on the crystal's structure and ground state.", "The lowest calculated mixture of competing phases rests on the fitted energy of Ni, with which that metal's compounds are usually off by 0.1 eV for each of its atoms, and seldom by over 0.3. Alloys and other metal-rich compounds of Ni are left out in r²SCAN+U, and one of them might lower the mixture.", "The magnetic order is undecided, since the lowest states are too close to rank with confidence."]}, "run_times": {"this_property": ["Drawing of randomly displaced supercells: 4 s on 4 vCPUs (AMD EPYC).", "r²SCAN+U single point, 24 runs (spin-polarised): from 76 s (256 atoms, 1 k-point) to 30 min (320 atoms, 2 k-points) on 16 vCPUs, summing to 3.4 h.", "r²SCAN+U single point, with its SCF unconverged, 2 runs (2 k-points, spin-polarised): 26 min (192 atoms) and 2.2 h (320 atoms) on 16 vCPUs (Intel Xeon).", "r²SCAN+U single point, 2 runs (2 k-points, spin-polarised): 21 min (192 atoms) and 4.8 h (320 atoms) on 32 vCPUs.", "PBEsol+U single point, 3 runs (64 atoms, spin-polarised): from 16 s (3×3×3 k-mesh) to 33 s (5×5×5 k-mesh) on 16 vCPUs (Intel Xeon), summing to 71 s.", "PBEsol+U search for the lowest filling of the orbitals (64 atoms, 4 k-points, spin-polarised, light settings): 87 s on 4 vCPUs (AMD EPYC).", "PBEsol+U relaxation (64 atoms, 3×3×3 k-mesh, spin-polarised, 6 steps): 31 s on 16 vCPUs (Intel Xeon).", "PBEsol+U single point with band energies, 2 runs (64 atoms, 5×5×5 k-mesh, spin-polarised): 1.7 min (bands at 66 k-points) and 2.0 min (bands at 52 k-points) on 16 vCPUs (Intel Xeon).", "PBEsol+U DFPT permittivity and Born charges with their ground state (64 atoms, 3×3×3 k-mesh, further k-points of its own for the field's response, spin-polarised): 5.9 min on 16 vCPUs (Intel Xeon).", "phono3py and FourPhonon, phonon Boltzmann transport with three-phonon scattering and randomly sampled four-phonon processes, after a fit of force constants to given forces (64 atoms, 125 three-phonon q-points): 14 min on 16 vCPUs (Intel Xeon).", "Together these used 269 vCPU-hours."]}}